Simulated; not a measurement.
{"material": "amorphous SiO₂/largely crystalline HfO₂ with an oxide layer of 75% Zr and 25% Mg", "family": "dipole layers between amorphous silica and largely crystalline hafnia", "design": {"dopant": "Mg", "codopant": "Zr", "share": 75}, "added_cations_1e14_per_cm2": {"Mg": 1.81, "Zr": 5.44}, "method": "Learned potentials made this structure. NEP89 quenched the two films, and PET-MAD relaxed them, and then, with every mass set to 25 u, melted the middle of the stack at 5000 K, held it at 3200 K for 4.5 ps, cooled it to 1400 K in 9 ps and then to 100 K, and relaxed it. r²SCAN at 500 eV (PAW, Γ point, dipole correction) then relaxed it for up to 12 steps, towards 0.12 eV/Å. Atoms tagged 0 stayed where the potentials put them, and those tagged 2 moved as one body. The undoped stacks' and crystalline oxides' values were calculated beforehand in the DFT code, with the same PAW files. A threshold shift is the vacuum step of a blank, which is the same stack with a layer of HfO₂, less this stack's.", "check_against_measurements": "This method missed its check: for six elements, differences between mean shifts were 0.32 V off, where 0.25 was allowed and predicting no change gives 0.44. That supports a large change's direction, and not its size. The other quantities are unchecked. No measured shift was compared for Zr.", "limits": "There is no silicon channel, gate metal or fixed charge, and the layer was put at the interface by hand. The potentials have no explicit long-range electrostatics. PET-MAD's energies favour large dipoles more than r²SCAN's do, so it probably exaggerates differences between layers. The slab's free faces can set its gap. The melt's height is fixed by an assumed volume for each oxide, which the added thickness mostly repeats.", "note": "This is one small glass. Its step scatters from glass to glass by 0.6 to 1.2 V, depending on the layer, so only the mean of many is a prediction. A state's shares are as the DFT code divides it among the atoms, and another division would give other shares.", "zero_of_the_shifts": "The blank only adds HfO₂ to HfO₂, which should shift nothing, yet its vacuum step lies 0.26 ± 0.05 V from that of the stack with no layer, for an unknown cause. So the zero of these shifts is unsure by about that much, and those from the blank were mostly more negative than the measured ones. This layer's mean shift is negative from the blank and positive from the stack with no layer, so the calculation doesn't show which way it moves a threshold.", "threshold_shift_of_all_cells_V": {"mean": -0.092, "standard_error": 0.061, "cells": 128, "mean_from_the_stack_with_no_layer": 0.173}, "r2SCAN": {"vacuum_step_hafnia_less_silica_eV": -0.559, "slab_gap_eV": 4.125, "highest_filled_state_shares": {"O": 0.95, "Si": 0.0, "Hf": 0.05, "Zr": 0.0, "Mg": 0.0}, "lowest_empty_state_shares": {"O": 0.57, "Si": 0.35, "Hf": 0.01, "Zr": 0.05, "Mg": 0.01}, "threshold_shift_V": -0.806, "largest_force_left_eV_per_angstrom": 0.09, "dopants": {"Mg": {"effective_coordination_number": 4.48, "oxygen_bond_angstrom": 2.057, "share_of_its_oxygens_on_Si": 0.44, "share_of_its_oxygens_on_Hf": 0.44}, "Zr": {"effective_coordination_number": 5.18, "oxygen_bond_angstrom": 2.087, "share_of_its_oxygens_on_Si": 0.29, "share_of_its_oxygens_on_Hf": 0.54}}, "Si_O_Si_bridges": 44, "oxygens_on_one_Si": 8, "O_O_bonds": 0}, "structure_from_the_learned_potentials": {"cell_angstrom": [10.5, 10.5, 29.0], "elements": "O O O O O Si Si O Si Si Si Si O O O O O O Si O O O Si O Si Si O Si Si O O O O O O Si O O O O Si O O O O Si Si Si O O O Si Si Si O O O O O O O Si O O O Si O O Si Si O O Hf O O O Hf Hf O O O O Hf O O Hf O O Hf O Hf O O O Hf O O O O O Hf Hf O O O O O O O Hf O O O O O O O Hf Hf Hf Hf O O O O O Hf O O Hf Hf O O Hf Hf O O Hf Hf O Hf Hf O O Zr Zr O O O Zr O O O Mg Zr O O Zr O Zr O O O O Mg O", "tags": "0001110111010010110000111011001110100011000101001010110000100111100011111221121121211121112222111222211222222112111211222111222222121121121112211111111111111111111111", "positions_angstrom": [[0.65, 7.372, 8.715], [7.923, 1.244, 8.944], [8.606, 9.774, 5.931], [2.817, 10.269, 13.873], [2.396, 0.238, 11.389], [7.571, 6.918, 10.157], [7.054, 9.508, 6.373], [6.314, 7.728, 10.696], [8.189, 2.82, 9.27], [6.879, 5.331, 12.654], [3.577, 5.791, 7.306], [5.014, 7.692, 11.802], [9.646, 9.429, 8.238], [1.666, 3.479, 5.379], [8.996, 7.698, 10.229], [0.365, 2.667, 7.477], [2.581, 2.273, 13.461], [3.021, 4.914, 11.439], [6.63, 6.561, 7.109], [2.725, 1.775, 7.0], [2.504, 6.864, 6.707], [7.392, 6.573, 8.553], [3.017, 0.912, 12.709], [0.398, 1.679, 11.242], [7.219, 2.616, 11.933], [6.426, 0.661, 8.681], [5.571, 0.34, 9.995], [10.059, 3.073, 11.456], [10.016, 9.482, 6.67], [9.395, 3.806, 5.606], [9.569, 3.3, 9.925], [6.708, 4.166, 16.372], [5.261, 9.294, 12.179], [0.58, 0.2, 6.487], [6.936, 1.028, 12.129], [1.262, 1.297, 7.49], [8.175, 3.65, 7.919], [7.003, 2.709, 5.68], [7.011, 3.069, 10.367], [3.929, 7.262, 10.528], [0.353, 3.848, 6.33], [1.536, 0.612, 8.919], [5.041, 6.431, 7.397], [4.501, 1.249, 12.228], [3.737, 4.37, 6.56], [3.34, 8.719, 14.219], [5.783, 1.675, 5.989], [3.136, 2.977, 5.995], [8.765, 2.725, 12.382], [4.432, 2.27, 5.262], [3.588, 0.353, 17.444], [7.929, 3.869, 6.332], [3.229, 5.87, 10.258], [1.09, 0.422, 10.483], [6.676, 9.743, 7.946], [6.801, 7.912, 6.204], [5.627, 1.62, 7.623], [6.175, 0.134, 5.547], [3.609, 7.659, 13.01], [0.434, 5.36, 6.947], [0.163, 8.031, 6.254], [10.159, 8.483, 9.441], [0.327, 9.482, 10.524], [4.774, 3.465, 17.89], [9.446, 7.768, 13.913], [0.928, 6.899, 7.16], [2.892, 5.455, 8.737], [7.207, 5.324, 6.222], [5.602, 0.266, 11.608], [3.442, 2.61, 14.848], [5.543, 6.292, 12.657], [3.79, 4.201, 14.842], [10.243, 2.489, 18.512], [1.559, 0.089, 21.725], [10.303, 8.194, 23.735], [6.893, 6.482, 20.08], [6.882, 7.695, 18.344], [3.306, 1.506, 22.209], [6.362, 3.777, 12.69], [8.58, 8.972, 18.005], [6.808, 0.136, 23.68], [10.222, 1.29, 20.124], [10.304, 6.754, 22.212], [6.789, 9.206, 19.767], [3.238, 3.886, 19.814], [8.563, 5.077, 19.681], [5.055, 7.869, 21.922], [3.424, 9.132, 19.777], [1.703, 10.228, 19.62], [5.958, 0.962, 17.797], [5.056, 9.342, 23.31], [8.567, 5.34, 21.726], [3.306, 0.137, 23.682], [8.552, 7.866, 21.924], [3.079, 2.33, 18.145], [3.306, 1.232, 19.935], [8.793, 3.879, 17.831], [6.802, 8.195, 23.738], [5.055, 2.62, 21.918], [6.807, 5.385, 23.681], [5.056, 4.092, 23.309], [1.536, 5.002, 19.631], [10.265, 7.592, 16.474], [10.308, 5.386, 23.685], [3.306, 5.387, 23.683], [3.306, 8.196, 23.736], [8.567, 0.089, 21.726], [1.558, 5.339, 21.726], [10.308, 0.134, 23.683], [10.305, 7.779, 18.494], [10.269, 3.936, 19.958], [8.556, 2.618, 21.923], [8.62, 6.369, 18.158], [10.376, 9.298, 19.816], [3.339, 6.432, 19.958], [1.555, 7.867, 21.925], [1.381, 6.349, 18.123], [3.482, 7.597, 18.264], [3.304, 6.757, 22.211], [6.803, 6.756, 22.212], [1.556, 9.342, 23.311], [5.243, 6.21, 18.123], [6.806, 3.926, 19.576], [1.681, 8.888, 17.906], [5.06, 0.093, 21.725], [10.308, 2.945, 23.733], [8.556, 9.341, 23.311], [6.804, 2.946, 23.734], [1.558, 2.617, 21.921], [1.558, 4.091, 23.31], [8.472, 10.461, 19.579], [3.308, 2.945, 23.735], [5.171, 8.798, 17.873], [4.974, 4.912, 19.652], [6.805, 1.508, 22.21], [10.273, 6.483, 20.113], [7.381, 7.279, 16.23], [8.559, 4.091, 23.31], [5.122, 10.39, 19.439], [6.796, 1.221, 20.115], [6.911, 2.752, 17.93], [10.307, 1.504, 22.209], [5.057, 5.342, 21.724], [1.451, 3.585, 18.068], [8.864, 8.877, 15.538], [1.739, 10.426, 16.256], [7.746, 5.7, 11.28], [1.19, 1.003, 18.056], [7.281, 10.099, 15.497], [8.231, 5.454, 16.195], [7.912, 5.471, 13.905], [10.095, 5.199, 15.376], [3.33, 6.46, 16.495], [3.299, 5.484, 13.309], [5.433, 0.024, 16.029], [8.56, 1.385, 18.093], [4.765, 1.662, 15.052], [10.024, 5.877, 13.458], [2.07, 8.446, 15.232], [1.4, 6.539, 15.894], [4.624, 8.934, 15.132], [1.505, 6.071, 13.941], [0.126, 4.428, 12.09], [10.379, 10.28, 15.786], [4.786, 4.989, 16.437], [2.418, 2.108, 16.034]]}, "structure_after_r2SCAN": {"cell_angstrom": [10.5, 10.5, 29.0], "elements": "O O O O O Si Si O Si Si Si Si O O O O O O Si O O O Si O Si Si O Si Si O O O O O O Si O O O O Si O O O O Si Si Si O O O Si Si Si O O O O O O O Si O O O Si O O Si Si O O Hf O O O Hf Hf O O O O Hf O O Hf O O Hf O Hf O O O Hf O O O O O Hf Hf O O O O O O O Hf O O O O O O O Hf Hf Hf Hf O O O O O Hf O O Hf Hf O O Hf Hf O O Hf Hf O Hf Hf O O Zr Zr O O O Zr O O O Mg Zr O O Zr O Zr O O O O Mg O", "tags": "0001110111010010110000111011001110100011000101001010110000100111100011111221121121211121112222111222211222222112111211222111222222121121121112211111111111111111111111", "positions_angstrom": [[0.65, 7.372, 8.715], [7.923, 1.244, 8.944], [8.606, 9.774, 5.931], [2.896, 10.267, 13.811], [2.458, 0.213, 11.345], [7.607, 6.911, 10.143], [7.054, 9.508, 6.373], [6.385, 7.752, 10.7], [8.207, 2.811, 9.263], [6.964, 5.328, 12.625], [3.577, 5.791, 7.306], [5.086, 7.688, 11.783], [9.646, 9.429, 8.238], [1.666, 3.479, 5.379], [9.021, 7.696, 10.223], [0.365, 2.667, 7.477], [2.653, 2.275, 13.39], [3.181, 4.824, 11.405], [6.63, 6.561, 7.109], [2.725, 1.775, 7.0], [2.504, 6.864, 6.707], [7.392, 6.573, 8.553], [3.084, 0.913, 12.648], [0.44, 1.64, 11.259], [7.27, 2.618, 11.931], [6.426, 0.661, 8.681], [5.583, 0.332, 9.986], [10.116, 3.044, 11.418], [10.016, 9.482, 6.67], [9.395, 3.806, 5.606], [9.612, 3.228, 9.889], [6.86, 4.171, 16.248], [5.323, 9.297, 12.167], [0.58, 0.2, 6.487], [6.997, 1.025, 12.107], [1.262, 1.297, 7.49], [8.175, 3.65, 7.919], [7.003, 2.709, 5.68], [7.044, 3.078, 10.366], [4.028, 7.203, 10.492], [0.353, 3.848, 6.33], [1.536, 0.612, 8.919], [5.041, 6.431, 7.397], [4.557, 1.27, 12.157], [3.737, 4.37, 6.56], [3.424, 8.71, 14.131], [5.783, 1.675, 5.989], [3.136, 2.977, 5.995], [8.821, 2.74, 12.358], [4.432, 2.27, 5.262], [3.734, 0.326, 17.313], [7.929, 3.869, 6.332], [3.329, 5.811, 10.243], [1.128, 0.398, 10.482], [6.676, 9.743, 7.946], [6.801, 7.912, 6.204], [5.627, 1.62, 7.623], [6.175, 0.134, 5.547], [3.682, 7.657, 12.918], [0.434, 5.36, 6.947], [0.163, 8.031, 6.254], [10.174, 8.484, 9.438], [0.36, 9.465, 10.523], [4.933, 3.447, 17.756], [9.585, 7.748, 13.76], [0.928, 6.899, 7.16], [2.892, 5.455, 8.737], [7.207, 5.324, 6.222], [5.661, 0.263, 11.594], [3.574, 2.584, 14.75], [5.633, 6.299, 12.66], [3.948, 4.162, 14.741], [10.397, 2.472, 18.373], [1.711, 0.046, 21.574], [10.455, 8.152, 23.584], [7.036, 6.446, 19.927], [7.033, 7.679, 18.2], [3.458, 1.463, 22.057], [6.424, 3.782, 12.69], [8.733, 8.959, 17.869], [6.959, 0.093, 23.529], [10.374, 1.26, 19.969], [10.456, 6.712, 22.06], [6.938, 9.178, 19.618], [3.39, 3.859, 19.677], [8.713, 5.05, 19.541], [5.206, 7.826, 21.77], [3.579, 9.097, 19.613], [1.852, 10.2, 19.479], [6.111, 0.944, 17.655], [5.207, 9.299, 23.159], [8.718, 5.298, 21.575], [3.457, 0.094, 23.53], [8.704, 7.824, 21.773], [3.237, 2.322, 18.024], [3.459, 1.199, 19.795], [8.949, 3.866, 17.679], [6.953, 8.152, 23.587], [5.207, 2.578, 21.767], [6.959, 5.342, 23.529], [5.208, 4.049, 23.158], [1.684, 4.981, 19.486], [10.387, 7.544, 16.336], [10.46, 5.343, 23.534], [3.458, 5.344, 23.532], [3.458, 8.154, 23.585], [8.718, 0.046, 21.575], [1.71, 5.296, 21.575], [10.46, 0.092, 23.532], [10.452, 7.759, 18.353], [10.417, 3.908, 19.816], [8.708, 2.575, 21.772], [8.766, 6.356, 18.03], [10.531, 9.269, 19.674], [3.492, 6.399, 19.804], [1.707, 7.824, 21.774], [1.542, 6.342, 17.982], [3.644, 7.578, 18.122], [3.456, 6.714, 22.059], [6.955, 6.713, 22.06], [1.708, 9.299, 23.16], [5.382, 6.202, 17.98], [6.96, 3.903, 19.426], [1.82, 8.874, 17.762], [5.212, 0.05, 21.574], [10.459, 2.902, 23.582], [8.708, 9.298, 23.159], [6.956, 2.903, 23.583], [1.71, 2.575, 21.77], [1.71, 4.048, 23.159], [8.625, 10.438, 19.429], [3.46, 2.902, 23.584], [5.331, 8.792, 17.709], [5.126, 4.888, 19.51], [6.957, 1.465, 22.059], [10.428, 6.451, 19.959], [7.542, 7.266, 16.097], [8.711, 4.048, 23.159], [5.276, 10.368, 19.293], [6.946, 1.192, 19.959], [7.07, 2.733, 17.788], [10.459, 1.462, 22.058], [5.209, 5.299, 21.573], [1.605, 3.573, 17.938], [9.011, 8.853, 15.382], [1.875, 10.408, 16.148], [7.769, 5.663, 11.214], [1.345, 0.989, 17.928], [7.411, 10.059, 15.351], [8.4, 5.436, 16.084], [8.047, 5.462, 13.823], [10.25, 5.16, 15.249], [3.475, 6.443, 16.33], [3.454, 5.44, 13.255], [5.569, -0.022, 15.921], [8.711, 1.373, 17.954], [4.88, 1.609, 14.918], [10.17, 5.863, 13.346], [2.155, 8.411, 15.114], [1.536, 6.501, 15.774], [4.716, 8.905, 15.027], [1.648, 6.038, 13.81], [0.221, 4.409, 11.974], [10.52, 10.25, 15.66], [4.948, 4.979, 16.308], [2.557, 2.112, 15.94]]}, "run_times": ["melt and quench of 2 cells with the learned potential PET-MAD, 64 runs (166 atoms): 2,265 to 5,915 s each on 4 vCPUs (AMD EPYC, Intel Xeon).", "r²SCAN relaxation, 128 runs (166 atoms): 116 to 1,186 s each on 16 vCPUs (AMD EPYC, Intel Xeon).", "HSE06 single point, 4 runs (166 atoms): 663 to 795 s each on 16 vCPUs (AMD EPYC, Intel Xeon)."]}